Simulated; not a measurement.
{"film": "amorphous InGaZnO₄ of low density (5.53 g/cm³)", "defect": "two H in an oxygen vacancy", "method": "Plane-wave PAW DFT in VASP 6.6.1, with the potentials In_d, Ga_d_GW, Zn, O and H, at 450 eV, in a periodic amorphous cell of about 72 metal atoms, made self-consistent at the one k-point (¼, ¼, ¼). Each run begins with a rough one in PBEsol, which in a charged cell gives a BRMIX warning, as it starts from neutral atoms. Every run is a single point at a structure that r²SCAN relaxed in our DFT code, in a cell that a learned potential had quenched. A defect's structure is a minimum from a search about one site. It needn't be the lowest there, nor its charge the stable one. The cell has one defect for about 100 O, and a uniform background cancels any charge. Its O are matched to the perfect film's by the least movement, which also names any vacant site, and a distance from the defect is from the nearest of that site and its H. r²SCAN and LAK are meta-GGAs, and HSE06 is a screened hybrid. A shift is a core electron's binding energy, as XPS sees it, less its element's mean in the perfect cell. An initial-state shift has no hole, and is that of the depth of r²SCAN's 1s level, for the metals too. A shift with the hole comes from the cost in total energy of taking an electron from one atom's O 1s, In 3d, Ga 2p or Zn 2p shell and out of the cell, while the valence electrons relax, without spin, and the atoms and the other core electrons are held. That cost less the 1s level's depth is set against its mean over eight O, or two atoms of that metal, drawn at random from the perfect cell, and the difference is added to the initial-state shift. A defect's cell is aligned with the perfect one on the levels of the half of the atoms that lie furthest from the defect. The atoms described are any hydroxyl's O, the nearest metal to any H on metal and, where electrons are trapped, the nearby metal or pair of metals whose spheres gain most s electrons in r²SCAN. Beside an H, those must also match the metals that hold the electrons in our DFT code. If that leaves no O or no metal, the most changed one is added, which is that within 4 Å whose 1s level the defect moves most, up or down. In, Ga and Zn count as bonded to O within 2.65, 2.35 and 2.5 Å, and to H within 2.45, 2.2 and 2.25, and H to O within 1.3.", "film's_making": "The film is modelled by 8 cubic, periodic and stoichiometric cells of 168 atoms, with no surface and no hydrogen of their own. A learned potential cooled each from a melt, at 10 K/ps from 1,900 to 700 K, in a swollen box that it then released, which left it less dense, with wider voids. r²SCAN relaxed the cells to zero pressure, though a cube keeps a shear stress of about 1 GPa, and aged them: it put a vacancy (neutral, and +2) or a proton at each O, or a hydride beside each metal atom, relaxed, undid that and relaxed again, and kept any form that was over 0.04 eV lower with no O–O or metal–metal bond. A wider search can still find lower ones. A sputtered or ALD film isn't made so, and its structure may differ.", "known_errors": "An initial-state shift can have the wrong sign beside a defect: in our first 450 or so defects, r²SCAN's hole added 0.4 to 1.0 eV at a hydroxyl, and took 0.3 to 1.0 eV from a metal with trapped electrons, 0.2 ± 0.1 from a hydride's metal and 0.1 ± 0.2 from an O beside a vacancy. Beside a charged defect that was alone, with no free carriers, the shifts would be roughly 0.2 eV higher for each positive charge and lower for each negative one, which can be 100% of them, and that isn't added. The few drawn atoms leave the zero of the shifts with a hole unsure by about 0.04 eV, or 8% of a shift of 0.5 eV. In five defects' cells, a cutoff of 600 eV or four k-points moved r²SCAN's shifts by at most 0.01 eV, or 2% of their mean size. Between gases, such shifts were within about 5% of those of PySCF with all electrons, though each metal had only two or three gases. No larger cell was tried, and no second code has repeated a film.", "lab_check": "Against hydroxyls' measured O 1s shifts in eight crystalline hydroxides and oxyhydroxides, r²SCAN's were 14% (0.16 eV) off on average, mostly too small, which passes our bar of 25%. LAK's and HSE06's were 12% off. In amorphous InGaZnO₄, ZnGa₂O₄ and ZnAl₂O₄, seven separations of O 1s from a metal's line, less the same in that metal's own oxide, were 92% (0.23 eV) off in r²SCAN, which misses that bar, though the sources themselves scatter by 0.1 to 0.3 eV. The shifts of metal–metal bonds in GaSe and InSe had the right sign and were 33% too small, but are too few for a test. No shift at a vacancy or a hydride was checked.", "series": "XPS shifts: pairs of H in oxygen vacancies in amorphous InGaZnO₄ of low density (5.53 g/cm³)", "cell": {"name": "cell 8, site 85", "atoms_with_no_defect": "In24 Ga24 Zn24 O96", "side_Å": 13.19, "film's_density_g/cm³": 5.53}, "charge": "0", "hydrogen_is": "two H on metals", "metals_about_the_vacant_site_in_the_perfect_film": "In2Zn", "atoms_within_4_Å_of_the_defect_or_described_below,_by_their_numbers_in_this_cell,_xyz_in_Å": "the vacant site: 1.01 -0.50 -0.23; H 167: 0.00 0.00 0.00; H 168: 1.87 -1.23 -0.74; Zn 57: 3.08 -0.12 -0.30; In 21: 0.20 1.26 -1.16; In 15: 0.41 -2.42 -0.35; O 130: 2.37 1.68 -0.58; O 135: -1.52 -1.99 0.66; O 72: 2.04 -3.28 0.89; O 124: -1.27 2.20 1.00; O 127: -2.21 0.96 -1.43; O 153: 4.56 -0.44 -1.51; O 81: 0.98 -3.72 -1.98; O 136: -0.78 -0.06 2.83; O 152: 0.88 0.62 -3.02; O 149: -1.07 -1.90 -2.11; O 116: 3.68 -0.35 1.58; Ga 41: -2.22 -0.93 2.07; In 12: -2.77 -1.17 -1.02; Zn 69: 3.34 -2.27 1.92; Ga 44: -2.80 1.66 0.22; O 94: 3.93 -3.65 -1.60; Ga 30: 3.16 -4.36 -0.09; O 80: -3.35 0.00 0.91; Zn 63: 4.17 -0.65 -3.35; In 4: 2.61 -3.65 -3.29; O 110: -0.01 3.25 -1.55; Zn 61: -0.40 -0.66 -3.54; In 5: -0.44 2.10 3.06; O 115: 3.31 -2.02 -4.35; O 118: 1.99 -1.56 3.47; Zn 56: 2.30 3.14 0.84; Ga 28: 0.14 -1.43 3.73; O 162: 5.35 -2.45 0.82", "atoms": [{"line": "O 1s of atom 124", "is": "the most changed O within 4 Å", "neighbours_(and_how_many_O_each_metal_has)": "Ga at 1.80 Å (4 O), In at 2.09 Å (5 O), In at 2.23 Å (6 O)", "from_the_defect_Å": 2.73, "in_the_perfect_film": "Ga at 1.83 Å (4 O), In at 2.16 Å (5 O), In at 2.29 Å (6 O), In at 2.48 Å (6 O)", "moved_from_there_Å": 0.35, "initial-state_shift_in_r²SCAN_eV": -0.19, "of_which_the_change_from_the_perfect_film_eV": -0.42, "shift_with_the_hole_eV": {"r²SCAN": -0.27, "LAK": -0.28, "HSE06": -0.27}}, {"line": "In 3d of atom 21", "is": "the nearest metal to an H on metal", "neighbours": "O at 2.04, 2.09, 2.29 and 2.44 Å; H at 1.72 Å; nearest metal Zn at 3.12 Å", "from_the_defect_Å": 1.72, "in_the_perfect_film": "O at 2.07, 2.07, 2.11, 2.28, 2.39 and 2.48 Å; nearest metal Zn at 3.10 Å", "moved_from_there_Å": 0.08, "initial-state_shift_in_r²SCAN_eV": -0.03, "of_which_the_change_from_the_perfect_film_eV": 0.1, "shift_with_the_hole_eV": {"r²SCAN": -0.2, "LAK": -0.18, "HSE06": -0.24}}, {"line": "Zn 2p of atom 57", "is": "the nearest metal to an H on metal", "neighbours": "O at 1.93, 1.95 and 1.98 Å; H at 1.70 Å; nearest metal Ga at 3.07 Å", "from_the_defect_Å": 1.7, "in_the_perfect_film": "O at 1.95, 1.96, 1.98 and 1.99 Å; nearest metal Zn at 3.07 Å", "moved_from_there_Å": 0.21, "initial-state_shift_in_r²SCAN_eV": 0.38, "of_which_the_change_from_the_perfect_film_eV": 0.7, "shift_with_the_hole_eV": {"r²SCAN": 0.06, "LAK": 0.03, "HSE06": 0.1}}], "other_atoms_within_4_Å": {"columns": "the atom (and its neighbours), its distance from the defect in Å, its initial-state shift in r²SCAN, and the change in that from the perfect film, in eV", "rows": ["In 15 (5 O and 1 H, was 6 O) 1.92 0.47 0.67", "O 130 (InGaZn2) 2.59 0.39 0.31", "O 135 (In2Ga2) 2.59 0.07 0.10", "O 72 (InGaZn) 2.62 -0.08 0.19", "O 127 (In2Ga2) 2.80 0.45 -0.15", "O 153 (GaZn2) 2.91 -0.03 0.00", "O 81 (In4) 2.92 -0.07 0.02", "O 136 (InGa2) 2.93 -0.06 0.02", "O 152 (In2Zn) 3.00 -0.27 0.14", "O 149 (In3Zn) 3.04 -0.02 0.18", "O 116 (InZn3) 3.07 0.24 0.13", "Ga 41 (4 O) 3.17 -0.28 0.03", "In 12 (6 O) 3.18 0.41 0.07", "Zn 69 (5 O) 3.21 0.21 0.21", "Ga 44 (4 O) 3.27 -0.02 -0.24", "O 94 (InGaZn) 3.29 0.03 0.12", "Ga 30 (4 O) 3.45 -0.06 0.12", "O 80 (InGa2Zn) 3.48 0.33 -0.02", "Zn 63 (4 O) 3.53 0.33 -0.05", "In 4 (5 O) 3.59 -0.01 0.05", "O 110 (In2Zn) 3.60 -0.51 0.12", "Zn 61 (4 O) 3.60 -0.29 0.04", "In 5 (6 O) 3.74 0.27 -0.10", "O 115 (InGaZn) 3.97 0.48 0.07", "O 118 (InGa2Zn) 3.97 0.04 0.10", "Zn 56 (4 O) 3.98 0.20 0.02", "Ga 28 (4 O) 4.00 -0.44 0.04", "O 162 (GaZn3) 4.00 0.01 0.05"]}, "initial-state_shifts_in_r²SCAN_of_the_cell's_95_O": {"mean_change_from_the_perfect_film_of_the_17_within_4_Å_eV": 0.06, "greatest_eV": {"here": 1.14, "at_the_same_sites_in_the_perfect_film": 1.15}, "number_over_+0.8_eV": {"here": 2, "at_the_same_sites_in_the_perfect_film": 2}}, "mean_seconds_for_one_hole_on_16_vCPUs,_with_the_last_two_starting_from_r²SCAN's_orbitals": {"the start in PBEsol": 218, "r²SCAN": 317, "LAK": 404, "HSE06": 2338}, "run_times": ["r²SCAN ground state, with core levels and field gradients, in VASP, 2 runs (168 to 169 atoms): 908 to 925 s each on 16 vCPUs (AMD EPYC, Intel Xeon).", "single points with a core hole in r²SCAN, then LAK, then HSE06, in VASP, 3 runs (169 atoms): 3,145 to 3,407 s each on 16 vCPUs (AMD EPYC, Intel Xeon).", "LAK ground state, with core levels and field gradients, in VASP (169 atoms): 1,474 s on 16 vCPUs (AMD EPYC).", "HSE06 ground state, with core levels and field gradients, in VASP (169 atoms): 3,866 s on 16 vCPUs (AMD EPYC)."]}